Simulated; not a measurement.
{"formula": "BaMgPd2Zn2", "space_group": "P-3m1", "property": "relaxed structure and formation energy", "method": {"name": "r²SCAN", "program": "dft", "known_error": "On alloys and other crystals with few anions or none in our tests, it missed measured formation enthalpies by 0.05 eV per atom and volumes by 1.5% on average. Its competing phases and elements may have used any of our builds. Put on one zero, their energies agreed within 0.13 meV per atom in nine of ten, but about one magnetic run in fifty ended in another state."}, "notes": ["A learned potential took the relaxation's first steps, and DFT finished it. No distortion of lower symmetry was looked for, except any that an order of spins or orbitals brings, so the crystal may be unstable against one.", "The hull is built from a list of measured and predicted phases of these elements, in the same method. Most of those were relaxed by a learned potential and then loosely by DFT, which in a few left the potential's cell as it was.", "In our tests the cohesive energies of 22 transition metals missed by 0.4 eV per atom on average, and a compound carries its elements' errors in proportion.", "The states at the Fermi level are averaged over about 0.1 eV.", "Our list of phases has no other structure of this formula, so none was compared."], "structure": {"cell": {"a": 4.434, "c": 7.572}, "sites": [["Ba", "1a", 0, 0, 0], ["Mg", "1b", 0, 0, 0.5], ["Pd", "2d", "1/3", "2/3", 0.327], ["Zn", "2d", "1/3", "2/3", 0.6731]], "relaxed_in": "r²SCAN", "before_relaxation": {"source": "a calculated one from the Alexandria database", "space_group": "P-3m1", "cell": {"a": 4.489, "c": 7.575}, "sites": [["Ba", "1a", 0, 0, 0], ["Mg", "1b", 0, 0, 0.5], ["Pd", "2d", "1/3", "2/3", 0.3252], ["Zn", "2d", "1/3", "2/3", 0.6749]]}}, "values": {"formation_energy_eV_per_atom": -0.533, "energy_above_hull_meV_per_atom": 20, "cohesive_energy_eV_per_atom": 3.02, "band_gap_eV": 0.0, "states_at_fermi_level_per_eV_per_atom": 0.44, "unenhanced_sommerfeld_coefficient_mJ_per_K2_per_mol_of_atoms": 1.05, "density_g_per_cm3": 6.51, "volume_Å3_per_atom": 21.49, "magnetic_order": "none", "dimensions_of_bonding": 3, "is_polar": false, "nearest_neighbours_Å": {"Pd–Zn": 2.56, "Mg–Pd": 2.88, "Ba–Zn": 3.56}, "neighbours": {"Ba": "6 Zn at 3.56 Å, 6 Pd at 3.56 Å and 2 Mg at 3.79 Å", "Mg": "6 Pd at 2.88 Å, 6 Zn at 2.88 Å and 2 Ba at 3.79 Å", "Pd": "4 Zn (3 at 2.56 and 1 at 2.62 Å), 3 Mg at 2.88 Å and 3 Ba at 3.56 Å", "Zn": "4 Pd (3 at 2.56 and 1 at 2.62 Å), 3 Mg at 2.88 Å and 3 Ba at 3.56 Å"}, "shortest_distances_of_other_pairs_Å": {"Pd–Pd": 3.66, "Zn–Zn": 3.66}, "lowest_mixture_of_other_formulas": [{"formula": "BaPdZn2", "space_group": "Cmcm", "share_of_atoms": 0.667, "formation_energy_eV_per_atom": -0.471, "structure_is_from": "OQMD"}, {"formula": "MgPd", "space_group": "Pm-3m", "share_of_atoms": 0.333, "formation_energy_eV_per_atom": -0.717, "structure_is_from": "the Materials Project"}], "energy_above_that_mixture_meV_per_atom": 20}, "notes_on_the_results": {"notes": ["The formation energy is relative to bcc Ba, hcp Mg, fcc Pd (ferromagnetic in r²SCAN, unlike the real metal; the moments lower that metal by about 10 meV per Pd atom) and hcp Zn.", "No lower state came from starting with parallel spins."]}, "run_times": {"relaxation_and_ground_state": ["The learned potential PET-MAD, first guess at the structure, which DFT may not use (6 atoms): 17 s on 4 vCPUs (AMD EPYC).", "r²SCAN single point, 5 runs (6 atoms): from 7 s (288 k-points, light settings) to 14 s (847 k-points) on 4 vCPUs (AMD EPYC), summing to 52 s.", "r²SCAN relaxation (6 atoms, 375 k-points, 5 steps): 17 s on 4 vCPUs (AMD EPYC).", "r²SCAN single point with band energies (6 atoms, 450 k-points, bands at 202 k-points): 26 s on 4 vCPUs (AMD EPYC).", "Together these used 7.5 vCPU-minutes."]}}